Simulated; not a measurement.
{"formula": "SrMnAsO6", "space_group": "P312", "property": "band gap", "method": {"name": "HSE06, without phonons or spin–orbit coupling", "program": "The DFT code, with its own PAW data", "known_error": "In our tests on 44 magnetic insulators of 3d metals, HSE06 missed the measured gap, mostly an edge of absorption, by 0.7 eV on average, and was usually too wide."}, "notes": ["HSE06 can hold up moments and open a false gap in a compound that is really a metal, as many with one d electron or a mixed valence are.", "The remaining notes are on the crystal's structure and ground state.", "r²SCAN+U can choose the wrong magnetic order, or give one to a crystal that really has none."], "caution": "The crystal's structure or ground state is in some doubt; see the notes after the results.", "structure": {"cell": {"a": 4.905, "c": 5.447}, "sites": [["Sr", "1a", 0, 0, 0], ["Mn", "1d", "1/3", "2/3", 0.5], ["As", "1f", "2/3", "1/3", 0.5], ["O", "6l", 0.3871, 0.0075, 0.3082]], "relaxed_in": "r²SCAN+U (U = 1.7 eV on Mn)", "starting_structure": "a calculated one from the Alexandria database"}, "values": {"band_gap_eV": 0.22, "gap_type": null, "least_direct_gap_eV": null, "sizes_of_the_largest_moments_within_atomic_spheres_μB": {"Mn": 2.56, "O": 0.17}}, "ground_state": {"method": "r²SCAN+U", "program": "dft", "energy_above_hull_meV_per_atom": 107, "band_gap_eV": 0.0, "magnetic_order": "ferromagnetic"}, "notes_on_the_results": {"notes": ["By itself the majority spin has a gap of 0.22 eV, and the minority spin one of 4.48.", "The band edges were sought over the whole zone, but the least direct gap wasn't.", "HSE06's state is the lowest that the DFT code found in a search among other orbitals, spin states and valences, in the ground state's cell and magnetic order.", "It lies 0.6 meV per atom below the state that HSE06 reaches without a search, which has no gap.", "So the result hangs on a very small difference in energy.", "Its electrons have less symmetry than the structure, which wasn't relaxed in that state.", "A distortion would probably widen the gap.", "The search can miss a lower state, and doesn't try orders of the charges or orbitals that need a larger cell.", "The gap is from a k-mesh of 180 points, and is 4% wider on one of 448.", "The remaining notes are on the crystal's structure and ground state.", "The Mn ions lie on a symmetry axis and, by a rough count from the net moment, may have their d level partly filled, and no run started from a Jahn–Teller distortion that alternates from ion to ion. So r²SCAN+U could have missed a gap that needs such a distortion, or an order of the orbitals or charges.", "The crystal comes out as a metal with its U, which suits insulators: a U favours moments, and an order of charges or orbitals that would open a gap can be missed."]}, "run_times": {"this_property": ["HSE06 single point (9 atoms, 180 k-points, spin-polarised): 32 s on 16 vCPUs (Intel Xeon).", "HSE06 search for a lower state of the electrons (9 atoms, 180 k-points, spin-polarised): 5.0 min on 16 vCPUs (Intel Xeon).", "HSE06 single point with a search for the band edges (9 atoms, 180 k-points, spin-polarised): 28 s on 16 vCPUs (Intel Xeon).", "HSE06 single point with a search for the band edges, on a denser k-mesh (9 atoms, 448 k-points, spin-polarised): 91 s on 16 vCPUs (Intel Xeon).", "Together these used 2.0 vCPU-hours."]}}